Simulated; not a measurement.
{"formula": "Sr4Bi2O9", "space_group": "P2_1/c", "property": "point defect", "of": {"defect": "interstitial Sr"}, "method": {"name": "r²SCAN supercell at one k-point, searched from several starting structures in PBEsol, corrected for its size, and set against HSE06's band edges", "program": "VASP 6.6.1, with our DFT code for the band edges and the permittivity, and pydefect 0.10.1 for the correction"}, "notes": ["Charges from +2 to 0 were calculated, in a supercell of 120 atoms whose images lie 10.4 Å apart. There, at one mean-value k-point, away from Γ, VASP relaxed seven defect structures with PBEsol, and then, with r²SCAN, the best at each charge that the defect held. A relaxation stops, often at its first step in the second functional, once it is predicted to gain under 4 meV more in the first or 8 meV in the second, and that gain is counted. One that runs out of steps may have up to 50 meV left. The size correction (after Kumagai and Oba) uses a static permittivity of 16 to 25 by axis.", "Only its likeliest places were calculated, so a lower one may have been missed. Only the nearest neighbours are listed, so longer bonds may be left out.", "The remaining notes are on the crystal's structure and ground state.", "The gap in r²SCAN is typically 20 to 30% too narrow, by our tests."], "caution": "Some of these results are doubtful; see the notes after them.", "structure": {"cell": {"a": 8.45, "b": 6.124, "c": 19.716, "beta": 114.96}, "sites": [["Sr", "4e", 0.0718, 0.0525, 0.8293], ["Sr", "4e", 0.1592, 0.001, 0.6673], ["Sr", "4e", 0.2499, 0.5528, 0.0097], ["Sr", "4e", 0.4177, 0.0477, 0.1667], ["Bi", "2a", 0, 0, 0], ["Bi", "2b", 0.5, 0, 0], ["Bi", "4e", 0.3303, 0.5069, 0.8376], ["O", "4e", 0.0912, 0.2107, 0.5548], ["O", "4e", 0.143, 0.6637, 0.5986], ["O", "4e", 0.1518, 0.0513, 0.3792], ["O", "4e", 0.194, 0.1896, 0.2462], ["O", "4e", 0.2166, 0.7133, 0.2788], ["O", "4e", 0.2256, 0.5388, 0.4666], ["O", "4e", 0.4623, 0.0336, 0.6907], ["O", "4e", 0.4697, 0.2046, 0.9065], ["O", "4e", 0.4967, 0.7176, 0.9353]], "relaxed_in": "r²SCAN", "starting_structure": "a guess, made by putting other elements into another crystal's structure, and relaxing or resizing it with learned potentials"}, "values": {"stable_charges": null, "transition_levels": null, "formation_energy_with_fermi_level_at_valence_band_top_eV": null, "formation_energy_with_fermi_level_in_mid_gap_eV": null}, "ground_state": {"method": "r²SCAN", "program": "our DFT code", "energy_above_hull_meV_per_atom": 0, "magnetic_order": "none"}, "notes_on_the_results": {"notes": ["The band edges are HSE06's, by our DFT code, 2.4 eV apart. Aligned by the mean electrostatic potential, HSE06's valence-band top lies 0.78 eV below r²SCAN's, and its conduction-band bottom 0.15 eV above r²SCAN's, whose gap is 1.43 eV with the supercell's settings. These values leave out spin–orbit coupling, which widens the ground state's gap by 0.03 eV. Unless it is said below, a deep level stays put while those edges move, so its depth changes by that edge's shift.", "The defect's levels aren't settled, since at a charge of 0 the whole cell rearranged. Started from the same rearrangement, the perfect supercell gains nothing that matters in PBEsol, so the rearrangement is the defect's own, and reaches too far for this cell.", "The study goes on without counting those runs of the defect, so none of the numbers below is settled. As the Fermi level rises through the gap, the defect's charge goes from +2 to 0. (+2/0) isn't settled: at a charge of +1, the search for a trapped electron found only one that has at most a quarter of its orbital on any one atom, and whose depth this method can't give. Such a carrier can still be a small polaron that one atom shares with its neighbours. By r²SCAN or r²SCAN+rVV10, with the self-interaction taken out, most that we examined had over two thirds of their orbital on seven atoms. The charge of 0 may not be stable at all, since the state at a charge of +1 may lie lower.", "At a charge of +2, it has 6 O at 2.38 to 2.62 Å and 1 Sr at 2.74 Å, and one Sr atom has moved 1.1 Å away from it. At a charge of 0, it has 6 O at 2.40 to 2.70 Å and 1 Sr at 2.77 Å, and one Sr atom has moved 1.2 Å away from it.", "Formation energy, not settled: 1.73 eV with the Fermi level in mid-gap (−0.63 eV at the valence-band top and 3.01 eV at the conduction-band bottom), with a chemical potential, counted from the element at 0 K, of −5.09 eV for Sr, in equilibrium with solid Sr₆Bi₂O₁₁ (structure by analogy) and solid Sr₂Bi₂O₅ from the Materials Project. By these energies the crystal can't form from O₂ at 1000 K and 1 bar (−1.10 eV for O), so the growth that needs the least of that gas is taken, whether or not it is the best. Where the energy is below zero, the defect would form until it had moved the Fermi level.", "At a charge of 0 at least one starting structure didn't settle, or rearranged the whole cell, and is left out. No run was made at a negative charge, since the search stops where PBEsol shows no level of the defect's own for more electrons, so such a state isn't ruled out.", "These further numbers aren't settled. Another state at a charge of 0 isn't counted, since the whole cell rearranged. A state at a charge of +1 isn't counted, since a carrier might trap itself more deeply. If they are counted, then by r²SCAN's own states, at +2, +1 and 0, (+2/0) lies 0.77 eV below the conduction-band bottom, and the metastable (+2/+1) lies 0.30 eV below the conduction-band bottom. A carrier in a wide orbital is counted from its band edge there, and moves with it from r²SCAN to HSE06. The energy of an electron in a wide orbital depends on the cell. At its one k-point, the perfect crystal's lowest empty level lies 0.06 eV above the conduction-band bottom. At a charge of +1 the search for a trapped electron found one that is bound by 0.57 eV, but only 16% of it lies on its leading atom. The distortion that traps the electron costs 0.59 eV, so that its light would peak at 1.20 eV."], "on_the_method": {"known_error": "This sort of defect wasn't checked systematically, but donors' levels deeper than 0.1 eV were 0.4 eV from measured ones on average, and anion vacancies' 0.6 eV; formation energies were 0.5 eV off for Schottky and Frenkel pairs, nearly all in halides, and a like calculation of neutral oxygen vacancies was 0.8 eV off."}}, "run_times": {"this_property": ["Our DFT code, r²SCAN single point (60 atoms, 12 k-points): 12 s on 16 vCPUs (Intel Xeon).", "Our DFT code, HSE06 single point with band energies (60 atoms, 8 k-points, bands at 3 k-points): 4.8 min on 32 vCPUs (Intel Xeon).", "Our DFT code, r²SCAN single point with band energies (60 atoms, 30 k-points, bands at 4 k-points): 33 s on 16 vCPUs (Intel Xeon).", "Our DFT code, r²SCAN DFPT Γ-point phonons, permittivity and Born charges with their ground state (60 atoms, 24 k-points, further k-points of its own for the field's response): 22 min on 16 vCPUs (Intel Xeon).", "pydefect, finite-size charge corrections, 14 runs: 2 to 4 s each on 4 vCPUs, summing to 39 s.", "Its runs, timed or not, include those on the perfect crystal, and any on an element, but not those behind its hull of competing phases."]}}